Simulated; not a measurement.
{"formula": "Ir2TaAl", "space_group": "P4/mmm", "property": "plasma frequency and Fermi velocity", "method": {"name": "r²SCAN", "program": "The DFT code and BoltzTraP2 26.3.1", "known_error": "In our tests on 28 metals, its plasma frequencies missed the measured ones by 13% in the median and were mostly too high, most of all in the magnets Fe and FeSn, at 1.7 and 2.6 times the measured."}, "notes": ["BoltzTraP2 interpolated the bands from 765 irreducible k-points. The sums over the Fermi surface are at 300 K, without spin–orbit coupling. The plasma frequency is Drude's, unscreened. All electrons are taken to have one mean free path λ, which isn't calculated. Correlations that make electrons heavier are left out."], "values": {"plasma_frequency_eV": 6.75, "rms_fermi_velocity_1e5_m_per_s": 8.19, "resistivity_times_mean_free_path_1e-16_ohm_m2": 9.28, "lowest_plasma_frequency_eV": 6.71, "highest_plasma_frequency_eV": 6.83, "resistivity_times_mean_free_path_along_best_axis_1e-16_ohm_m2": 8.81, "resistivity_times_mean_free_path_along_worst_axis_1e-16_ohm_m2": 10.4}, "structure": {"cell": {"a": 2.895, "c": 6.976}, "sites": [["Ir", "2g", 0, 0, 0.2728], ["Ta", "1c", 0.5, 0.5, 0], ["Al", "1d", 0.5, 0.5, 0.5]], "relaxed_in": "r²SCAN", "starting_structure": "a calculated one from the Alexandria database"}, "ground_state": {"method": "r²SCAN", "program": "dft", "energy_above_hull_meV_per_atom": 0, "magnetic_order": "none"}, "notes_on_the_results": {"notes": ["The plasma frequency is 6.71 eV in the ab plane and 6.83 along c, with a root mean square of 6.75. On their own k-mesh, these sums have 0.38 states per eV and atom at the Fermi level.", "The resistivity times λ is 8.81 × 10⁻¹⁶ Ω m² in the ab plane and 10.4 along c, with a harmonic mean of 9.28."]}, "run_times": {"this_property": ["r²SCAN single point with band energies, 5 runs (4 atoms, 726 k-points): from 8 s (bands at 320 k-points) to 12 s (bands at 765 k-points) on 4 vCPUs (AMD EPYC), summing to 49 s.", "BoltzTraP2, band interpolation and Boltzmann transport, 3 runs (4 atoms, 6 bands): from 11 s (765 irreducible k-points) to 16 s (126 irreducible k-points) on 4 vCPUs (AMD EPYC), summing to 40 s.", "Together these used 5.9 vCPU-minutes."]}}